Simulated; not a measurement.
{"formula": "AgBSe2", "space_group": "I-42d", "property": "band gap under pressure", "method": {"name": "r²SCAN, from cells of slightly less and more volume with the shape and atoms relaxed, at 0 K", "program": "dft", "known_error": "In our tests of r²SCAN on nine mostly stiff crystals without moments, the gap's dE/d ln V was on average 1.0 eV from the measured one and its dE/dP 7 meV per GPa, though a soft crystal's error per GPa can be many times that."}, "notes": ["The remaining notes are on the crystal's structure and ground state.", "r²SCAN puts Cu's and Ag's filled d levels too high, so such a compound's gap is typically 0.6 to 1.1 eV too narrow, and can close."], "caution": "Some of these results are doubtful; see the notes after them.", "values": {"gap_slope_with_pressure_meV_per_GPa": null, "gap_slope_with_log_volume_eV": null, "least_direct_gap_slope_with_log_volume_eV": null, "hydrostatic_bulk_modulus_GPa": 78.1}, "structure": {"cell": {"a": 5.79, "c": 9.119}, "sites": [["Ag", "4a", 0, 0, 0], ["B", "4b", 0, 0, 0.5], ["Se", "8d", 0.3302, 0.25, 0.125]], "relaxed_in": "r²SCAN", "starting_structure": "a calculated one from the Alexandria database"}, "ground_state": {"method": "r²SCAN", "program": "dft", "energy_above_hull_meV_per_atom": 54, "band_gap_eV": 2.14, "magnetic_order": "none"}, "notes_on_the_results": {"notes": ["With 2% less and more volume (steps of 0.02 in ln V), and the shape and atoms relaxed, the pressure changes by +1.62 and −1.50 GPa, which is a bulk modulus of 78.1 GPa. Each 1% of volume changes a by 0.20% and c by 0.61%.", "The r²SCAN gap changes by −64 meV when squeezed and by −104 meV when stretched. Those make no single slope. The squeezed side alone gives a dE/d ln V of 3.22 eV and the stretched side −5.21, and neither counts as a result.", "The least direct gap changes by −64 meV when squeezed and by −104 meV when stretched. Those make no single slope. The squeezed side alone gives a dE/d ln V of 3.22 eV and the stretched side −5.21, and neither counts as a result.", "Its elastic constants didn't settle whether the structure is mechanically stable, and these results are for it with its symmetry kept."]}, "run_times": {"this_property": ["r²SCAN relaxation in a fixed cell, 7 runs (8 atoms, 245 k-points): from 8 s to 14 s (both of those: 1 step) on 4 vCPUs (AMD EPYC), summing to 83 s.", "r²SCAN single point with band energies, 3 runs (8 atoms, 75 k-points, bands at 37 k-points): 10 to 11 s each on 4 vCPUs (AMD EPYC), summing to 32 s.", "Together these used 7.7 vCPU-minutes."]}}